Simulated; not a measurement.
{"formula": "Zn3InGaO6", "space_group": "Cm", "property": "refractive index and optical absorption", "method": {"name": "r²SCAN by independent particles, moved to HSE06's gap, without excitons, local fields, phonons or spin–orbit coupling", "program": "dft", "known_error": "In our tests on 54 crystals with direct gaps over 1.2 eV, it missed the refractive index measured below the gap by 3% on average, while Abbe numbers were about a quarter too high, and absorption near the edge was often only half the measured."}, "notes": ["The onsets share the error of HSE06's gap. In our tests on 31 oxides and halides of Zn, Cd, Ga, In, Ge, Sn or Sb, HSE06's gap was nearly always narrower than the measured one, by 0.55 eV on average.", "The remaining notes are on the crystal's structure and ground state.", "The gap of an oxide of Zn, Cd, In or tetravalent Sn in r²SCAN is often half the real one."], "structure": {"cell": {"a": 27.829, "b": 3.276, "c": 11.397, "beta": 94.04}, "sites": [["Zn", "2a", 0, 0, 0], ["Zn", "2a", 0, 0, 0.4922], ["Zn", "2a", 0.0903, 0, 0.3397], ["Zn", "2a", 0.1863, 0, 0.0253], ["Zn", "2a", 0.1886, 0, 0.5268], ["Zn", "2a", 0.278, 0, 0.3732], ["Zn", "2a", 0.2821, 0, 0.876], ["Zn", "2a", 0.4981, 0, 0.2429], ["Zn", "2a", 0.4999, 0, 0.7431], ["Zn", "2a", 0.5948, 0, 0.0961], ["Zn", "2a", 0.7778, 0, 0.1225], ["Zn", "2a", 0.7828, 0, 0.6214], ["In", "2a", 0.3889, 0, 0.0594], ["In", "2a", 0.3903, 0, 0.5582], ["In", "2a", 0.8884, 0, 0.3086], ["In", "2a", 0.8918, 0, 0.8096], ["Ga", "2a", 0.0911, 0, 0.8452], ["Ga", "2a", 0.5942, 0, 0.5933], ["Ga", "2a", 0.6843, 0, 0.2747], ["Ga", "2a", 0.6901, 0, 0.7721], ["O", "2a", 0.0188, 0, 0.33], ["O", "2a", 0.0225, 0, 0.8318], ["O", "2a", 0.1011, 0, 0.518], ["O", "2a", 0.1054, 0, 0.0022], ["O", "2a", 0.1743, 0, 0.8415], ["O", "2a", 0.1824, 0, 0.3565], ["O", "2a", 0.2593, 0, 0.0319], ["O", "2a", 0.2604, 0, 0.5415], ["O", "2a", 0.3497, 0, 0.3873], ["O", "2a", 0.3517, 0, 0.8828], ["O", "2a", 0.4273, 0, 0.2324], ["O", "2a", 0.4305, 0, 0.7316], ["O", "2a", 0.5213, 0, 0.0829], ["O", "2a", 0.5242, 0, 0.5825], ["O", "2a", 0.5997, 0, 0.7631], ["O", "2a", 0.6104, 0, 0.2673], ["O", "2a", 0.6706, 0, 0.6137], ["O", "2a", 0.6782, 0, 0.1121], ["O", "2a", 0.7565, 0, 0.286], ["O", "2a", 0.7576, 0, 0.7851], ["O", "2a", 0.8495, 0, 0.1346], ["O", "2a", 0.8525, 0, 0.6379], ["O", "2a", 0.9291, 0, 0.9828], ["O", "2a", 0.9295, 0, 0.4825]], "relaxed_in": "r²SCAN", "starting_structure": "a calculated one from the Open Quantum Materials Database"}, "values": {"refractive_index_at_long_wavelengths": 1.92, "electronic_permittivity": 3.7, "refractive_index_at_589_nm": 1.98, "birefringence_at_long_wavelengths": 0.009, "birefringence_at_589_nm": 0.005, "abbe_number": null, "onset_of_direct_absorption_at_1_per_μm_eV": 2.86, "onset_above_band_gap_eV": 0.15, "onset_of_direct_absorption_at_10_per_μm_eV": 4.25, "direct_absorption_at_589_nm_per_μm": 0, "efficiency_of_an_ideal_solar_cell_0.5_μm_thick_by_direct_absorption_percent": 6.1}, "ground_state": {"method": "r²SCAN", "program": "dft", "energy_above_hull_meV_per_atom": 16, "magnetic_order": "none"}, "notes_on_the_results": {"notes": ["Every transition is moved up by 1.20 eV, which makes the least direct gap 2.74 eV, as in HSE06. The band gap in HSE06 is 2.71 eV, and without phonons nothing is absorbed between the two.", "The transition across r²SCAN's least direct gap, at Γ, is weak: its Kane energy 2|p|²/m is 0.36 eV, as a mean over polarisations. That is summed over the 2 transitions within about 0.03 eV of the lowest. The first transition at that point whose mean Kane energy is 1 eV or more lies 0.21 eV higher.", "Some polarisation reaches 1 per μm at 2.80 eV, and at 3.02 eV all of them do, a spread of 0.21 eV. The first polarisation lies along b and the last at 9° from a, 90° apart.", "The mean index rises by 0.0605 from 656 to 486 nm, for an Abbe number of 16.3, which doesn't count, since the crystal absorbs at or near those wavelengths.", "Sunlight (AM1.5G) offers 3.9 mA/cm² above the band gap of 2.71 eV, of which a film 500 nm thick on a mirror, with no reflection at its front, absorbs 2.8. With only the radiative loss of a perfect absorber with that gap, a film's efficiency would be 6.1%."]}, "run_times": {"this_property": ["HSE06 single point with band energies (44 atoms, 40 k-points, bands at 4 k-points): 93 s on 32 vCPUs (AMD EPYC).", "r²SCAN single point with independent-particle optics (44 atoms, 40 k-points, 20-point k-mesh for the optics, 314 bands, k·p interpolation between the k-points): 67 s on 16 vCPUs (AMD EPYC).", "r²SCAN single point with independent-particle optics (44 atoms, 40 k-points, 1 k-point for the optics, 60 empty bands): 40 s on 16 vCPUs (AMD EPYC).", "Together these used 78 vCPU-minutes."]}}